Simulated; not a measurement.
{"formula": "TiOCl3", "space_group": "P2_1", "property": "refractive index and optical absorption", "method": {"name": "r²SCAN+rVV10 by independent particles, moved to HSE06's gap, without excitons, local fields, phonons or spin–orbit coupling", "program": "dft", "known_error": "In our tests on 54 crystals with direct gaps over 1.2 eV, it missed the refractive index measured below the gap by 3% on average, while Abbe numbers were about a quarter too high, and absorption near the edge was often only half the measured."}, "notes": ["Local fields would lower the index and the absorption most for light polarised perpendicular to its chains.", "The onsets share the error of HSE06's gap. In our tests on 25 oxides of early transition metals to which it gave 2 to 4 eV, HSE06 missed the measured gap, mostly an edge of absorption, by 0.4 eV on average, and was usually too wide.", "The remaining notes are on the crystal's structure and ground state.", "The gap of a halide in r²SCAN+rVV10 is typically 25 to 35% too narrow, by our tests."], "caution": "The crystal's structure or ground state is in some doubt; see the notes after the results.", "values": {"refractive_index_at_long_wavelengths": 1.91, "electronic_permittivity": 3.66, "refractive_index_at_589_nm": 1.98, "refractive_index_at_589_nm_by_polarisation": {"nearly perpendicular to the bc plane": 1.86, "along b": 2.02, "at 3° from c": 2.06}, "birefringence_at_long_wavelengths": 0.183, "birefringence_at_589_nm": 0.203, "abbe_number": 18, "onset_of_direct_absorption_at_1_per_μm_eV": 3.99, "onset_above_band_gap_eV": 0.27, "onset_of_direct_absorption_at_10_per_μm_eV": 4.34, "direct_absorption_at_589_nm_per_μm": 0, "efficiency_of_an_ideal_solar_cell_0.5_μm_thick_by_direct_absorption_percent": 0.2}, "structure": {"cell": {"a": 3.74, "b": 14.394, "c": 9.02, "beta": 100.79}, "sites": [["Ti", "2a", -0.1409, 0, 0.2141], ["Ti", "2a", 0.5214, 0.534, 0.5194], ["O", "2a", -0.0431, 0.0334, 0.432], ["O", "2a", 0.6206, 0.5187, 0.7413], ["Cl", "2a", -0.2507, 0.0399, -0.0251], ["Cl", "2a", -0.1408, 0.847, 0.2168], ["Cl", "2a", 0.0358, 0.7719, 0.9355], ["Cl", "2a", 0.4573, 0.4109, 0.3757], ["Cl", "2a", 0.116, 0.7094, 0.7456], ["Cl", "2a", 0.4566, 0.665, 0.3932]], "relaxed_in": "r²SCAN+rVV10", "starting_structure": "a calculated one from the Alexandria database"}, "ground_state": {"method": "r²SCAN+rVV10", "program": "dft", "energy_above_hull_meV_per_atom": 30, "magnetic_order": "none"}, "notes_on_the_results": {"notes": ["Every transition is moved up by 1.09 eV, which makes the least direct gap 3.72 eV, as in HSE06. That is also its band gap.", "The transition across r²SCAN+rVV10's least direct gap, at Γ, is forbidden or nearly so: its Kane energy 2|p|²/m is under 0.01 eV. The first transition at that point whose mean Kane energy is 1 eV or more lies 1.44 eV higher.", "Some polarisation reaches 1 per μm at 3.95 eV, and at 4.12 eV all of them do, a spread of 0.17 eV. The first polarisation lies along a and the last nearly perpendicular to the ab plane, 85° apart.", "Up to 11 eV, the mean ε₂, smoothed by 0.1 eV, has peaks of 5.6 at 5.3 eV and 3.1 at 9.5 eV.", "The remaining notes are on the crystal's structure and ground state.", "The crystal's relaxation moved far from the starting structure."]}, "run_times": {"this_property": ["HSE06 single point with band energies (20 atoms, 20 k-points, bands at 7 k-points): 42 s on 32 vCPUs (Intel Xeon).", "r²SCAN+rVV10 single point with independent-particle optics (20 atoms, 48 k-points, 186 bands, k·p interpolation between the k-points): 72 s on 16 vCPUs (Intel Xeon).", "r²SCAN+rVV10 single point with independent-particle optics (20 atoms, 48 k-points, 1 k-point for the optics, 60 empty bands): 48 s on 16 vCPUs (Intel Xeon).", "Together these used 54 vCPU-minutes."]}}